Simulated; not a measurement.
{"what": "Modifying a surface, as before an etch: added Cl, on Si(111), with one Cl on each top Si atom", "coverage": "8 Cl atoms in the cell, which is 6.9 per nm², or 8/9 for each (1×1) cell of the unreconstructed face", "series": "The coverage changes, through 2, 4, 6, 8 and 12 in the cell.", "method": "Plane-wave PAW DFT in our DFT code, with a smooth cutoff centred on 570 eV, a Γ-centred 3×3 mesh, a dipole correction, and Gaussian smearing of 0.02 eV, extrapolated to zero. Slabs and gases were relaxed in r²SCAN+rVV10. RPBE, rev-vdW-DF2 and HSE06 are single points on the r²SCAN+rVV10 structures and lattice, and of those only rev-vdW-DF2 has dispersion. The cell keeps the untreated lattice, so a modified layer can be strained. Energies have no zero-point, thermal or spin–orbit terms, and none is a barrier. Each slab's energy had a search for lower electronic states, spin-polarised ones included (a lighter one in HSE06). Each gas is the lowest of a few shapes, in each functional's own lowest spin, which needn't be the measured ground state.", "starting_surface": "Cl₉H₉Si₅₄, over 115.2 Å². The slab was cut from the bulk crystal, with 3 bilayers and an H-capped back. The lowest bilayer and its H are held.", "search": "Basin hopping with short anneals, on the learned potentials PET-MAD-XS and PET-MAD-S (1.6), which have no spin, tried 5,792 structures, with the added atoms on the surface, in its bonds and beneath it. From the lowest, 400 more were tried on another learned potential. In at least one round the lowest there didn't count, as part of its layer had come off or stood too high. The lowest structures on like materials and at a neighbouring coverage (after a further search) were also tried here, first on a learned potential. The structure shown was missed by this coverage's own search, and found by a further search from a neighbouring coverage's lowest. The surface's own atoms could move, but none was added or lost. A structure didn't count if a molecule had come off, if two like added atoms had bonded, if one lay among the held atoms, or if it stood over 6 Å above the starting top. DFT calculated 22 of them and relaxed 12, with PET-MAD-S choosing the optimiser's steps. The lowest in this cell needn't be the real surface's form, nor one that it can reach.", "known_errors": "This kind's check against measurements passed for structures, and missed for energies and levels. In r²SCAN+rVV10, 25 bond lengths of adatoms on metals, Si and Ge were off by a mean 1.3% (0.03 Å), and the commonest site was right in all 30 layers, though for I on Ni(100) the lowest structure was a rebuilt one, and not the measured overlayer. It overbound H, O, Cl and I on metals by a mean 12% of the bond to the free atom (0.41 eV in 14 cases, against a mark of 8%), and by 28% in the four with a halogen. On those 14, rev-vdW-DF2 erred by 12% and RPBE by 5%. They take the lowest calculated coverage, which can be below the measured one. In r²SCAN+rVV10, eight changes of a work function, ionisation energy or electron affinity were off by a mean 38% (0.51 eV, against a mark of 25%), and 11 of 12 measured signs were right. The largest error was 87% (2.6 eV), for O on diamond, where the search found a rebuilt layer that the real surface needn't have. No binding energy was checked on a semiconductor. Against nine measured enthalpies of reactions among main-group gases, the bare electronic energies were off by a mean 2% (0.16 eV) in r²SCAN+rVV10, 8% in RPBE, 5% in rev-vdW-DF2 and 2% in HSE06. Against four of tungsten's fluorides, which also lack spin–orbit coupling, r²SCAN+rVV10 overbound by a mean 7% (0.9 eV). Removal energies haven't been checked against measurements, and aren't etch rates. They can jump by several eV between coverages, with how well the hole heals. Of about 1,600 whose remaining atoms another calculation also reached, a fifth were over 10% lower with the rest in its lowest known form. RPBE's removal energies can be far below the others'. In one test each on Si, TiN and HfO₂, relaxing the slabs in RPBE at its own volume raised them by 1, 5 and 19% (up to 0.65 eV), which closed under a fifth of that difference. A second search, twice as hard and from another seed, ended over 0.05 eV a cell above or below the first in 3 of 78 plain overlayers, and in 33 of 76 rebuilt layers. Those 33 differed by a median 3% of the mean reaction energy (0.04 eV), and four by over 10%. On the same structures and one k-point, VASP differed from our DFT code by a mean 0.7% in both 173 reaction energies (0.01 eV) and 100 removal energies (0.03 eV). Lower structures can still have been missed. A rebuilt layer's shift of levels depends on the structure that its search ended in, which all the methods share. In 76 such layers a second search moved it by a mean 22% (0.24 eV) in r²SCAN+rVV10, and by up to 2 eV, with a change of sign. It moved 78 plain overlayers' shifts by a mean 4%, and seven of those by 0.05 to 0.5 eV.", "lowest_structure_in_r²SCAN+rVV10": "Back bonds broken in the cell: 18. Added atoms that lie beneath a neighbour: 1. Atoms other than H, N, O, S and halogens that lie over 1.2 Å from the starting places that they best match: 9 Si (up to 5.4 Å; 6 lifted by over 1.5 Å, and at most 4.6). With so many moved, another matching of the atoms could give far fewer broken and new bonds. New bonds among the surface's own atoms: 14 Si–Si.", "reaction_energies_eV (negative is downhill)": [{"reaction": "1/2 Cl₂(g) → Cl(surface)", "mean_from_the_starting_surface": {"r²SCAN+rVV10": -1.37, "RPBE": -1.07, "rev-vdW-DF2": -1.26, "HSE06": -1.19}, "methods_on_its_sign": "they agree", "mean_from_6_to_8_in_the_cell": {"r²SCAN+rVV10": -1.66, "RPBE": -1.32, "rev-vdW-DF2": -1.52, "HSE06": -1.46}}, {"reaction": "Cl(g) → Cl(surface)", "mean_from_the_starting_surface": {"r²SCAN+rVV10": -2.68, "RPBE": -2.36, "rev-vdW-DF2": -2.67, "HSE06": -2.5}, "methods_on_its_sign": "they agree"}, {"reaction": "HCl(g) → Cl(surface) + 1/2 H₂(g)", "mean_from_the_starting_surface": {"r²SCAN+rVV10": -0.41, "RPBE": -0.16, "rev-vdW-DF2": -0.39, "HSE06": -0.21}, "methods_on_its_sign": "they agree"}], "taking_off_an_atom": {"about": "The energy to take one atom of the surface into the gas, alone or with ligands from within 5 Å. PET-MAD-S ranked up to 12 unlike atoms that have enough within that reach, mostly with only their own and the nearest others, and DFT relaxed what the easiest of those left behind. That had no further search, so each value is an upper bound on its reaction's energy in this cell. A lone atom was taken from a modified site. Bonds and moves are net changes, since a like atom can drop into the hole. Only these products were tried.", "from_this_surface": [{"leaves_as": "SiCl₃(g)", "its_unpaired_electrons_in_r²SCAN+rVV10": 1, "energy_eV": {"r²SCAN+rVV10": 2.66, "RPBE": 1.52, "rev-vdW-DF2": 2.65, "HSE06": 2.15}, "methods_on_the_sign": "they agree", "bonds_cut": {"Si–Si": 1, "Si–Cl": 2}, "net_bonds_gained_by_the_rest": {"Si–Cl": 1}, "its_ligands": "It had 3 of its 3 ligands, but by the net change it left 1 of those behind, and took 1 from other atoms.", "atoms_tried": 5, "largest_move_of_the_rest_Å": 1.91, "with_the_rest_in_its_lowest_known_form": {"about": "Another calculation reached a lower structure of the remaining atoms, by taking SiCl₃ off the surface with added Cl (8 in the cell), in another structure of that surface. Getting there from this one may take several hops, which weren't calculated.", "energy_eV": {"r²SCAN+rVV10": 2.56, "RPBE": 2.1, "rev-vdW-DF2": 2.7, "HSE06": 2.27}}}, {"leaves_as": "SiCl₂(g)", "its_unpaired_electrons_in_r²SCAN+rVV10": 0, "energy_eV": {"r²SCAN+rVV10": 1.73, "RPBE": 0.8, "rev-vdW-DF2": 1.45, "HSE06": 1.26}, "methods_on_the_sign": "they agree", "bonds_cut": {"Si–Si": 1, "Si–Cl": 1}, "net_bonds_gained_by_the_rest": {"Si–Cl": 1}, "its_ligands": "It had 2 of its 2 ligands already.", "atoms_tried": 5, "largest_move_of_the_rest_Å": 1.87}, {"leaves_as": "SiCl₄(g)", "its_unpaired_electrons_in_r²SCAN+rVV10": 0, "energy_eV": {"r²SCAN+rVV10": 1.68, "RPBE": 0.4, "rev-vdW-DF2": 1.65, "HSE06": 1.01}, "methods_on_the_sign": "they agree", "bonds_cut": {"Si–Cl": 3, "Si–Si": 1}, "net_bonds_gained_by_the_rest": {"Si–Cl": 1}, "its_ligands": "It had 3 of its 4 ligands, but by the net change it left 1 of those behind, and took 2 from other atoms.", "atoms_tried": 5, "largest_move_of_the_rest_Å": 1.83, "with_the_rest_in_its_lowest_known_form": {"about": "Another calculation reached a lower structure of the remaining atoms, by taking SiCl₂ off the surface with added Cl (6 in the cell). Getting there from this one may take several hops, which weren't calculated.", "energy_eV": {"r²SCAN+rVV10": 1.47, "RPBE": 0.19, "rev-vdW-DF2": 1.29, "HSE06": 0.89}}}], "from_the_starting_surface": [{"leaves_as": "SiCl(g)", "its_unpaired_electrons_in_r²SCAN+rVV10": 1, "energy_eV": {"r²SCAN+rVV10": 6.27, "RPBE": 4.87, "rev-vdW-DF2": 5.66, "HSE06": 6.05}, "methods_on_the_sign": "they agree", "bonds_cut": {"Si–Si": 3}, "its_ligands": "It had 1 of its 1 ligand already.", "atoms_tried": 1, "largest_move_of_the_rest_Å": 0.15, "doubts": ["Some of these results are doubtful; see the notes after them."], "notes_on_the_results": {"doubts": ["It has little or no gap in r²SCAN+rVV10, and the mesh was chosen for a slab with one."]}}]}, "the_modified_layer": {"about": "All in r²SCAN+rVV10, as means over each group. For the surface's own atoms, two numbers are the values before and after the modification. Bonds are judged by distance. A back bond joins two of the starting surface's atoms, other than H and terminal groups, and counts as broken once it's 25% longer or another atom has gone into it. ICOHP (more negative for a stronger covalent bond, and not a bond energy) and the bond order ICOBI come from our DFT code's own, still provisional projection, and compare only between bonds of the same elements. Bader's charges are left out where their basins are in doubt. Löwdin's depend on the projection, and show only trends.", "added_atoms": [{"atoms": "7 Cl, bonded to 1 Si", "height_over_those_Å": 1.6, "Bader_charge_e": -0.76, "Löwdin_charge_e": -0.19, "Cl–Si": {"length_Å": 2.056, "ICOHP_eV": -7.17, "ICOBI": 0.9}}, {"atoms": "1 Cl, bonded to 1 Si, with at least one of those over 0.6 Å above it", "height_over_those_Å": -0.8, "Bader_charge_e": -0.76, "Löwdin_charge_e": -0.2, "Cl–Si": {"length_Å": 2.038, "ICOHP_eV": -7.37, "ICOBI": 0.89}}], "lowest_and_highest_added_atom_over_the_starting_top_Å": [-1.88, 4.54], "mean_distance_to_the_nearest_like_added_atom_Å": {"Cl": 3.61}, "the_surface's_atoms": [{"atoms": "5 Si, bonded to 1 Cl of the added atoms", "rise_Å": -0.05, "Bader_charge_e": [0.06, 0.72], "change_of_Löwdin_charge_e": 0.42, "back_bonds_an_atom": {"before": 4.0, "kept": 1.8, "broken": 2.2, "new": {"Si": 1.2}}, "kept_back_bonds": {"to": "Si", "length_Å": [2.352, 2.41], "ICOHP_eV": [-5.5, -5.18], "ICOBI": [0.908, 0.878]}}, {"atoms": "1 lifted Si, bonded to 1 Cl of the added atoms", "rise_Å": 3.35, "Bader_charge_e": [0.71, 1.53], "change_of_Löwdin_charge_e": 0.25, "back_bonds_an_atom": {"before": 3.0, "kept": 0.0, "broken": 3.0, "new": {"Si": 2.0}}}, {"atoms": "1 lifted Si, bonded to 2 Cl of the added atoms", "rise_Å": 4.59, "Bader_charge_e": [0.71, 2.23], "change_of_Löwdin_charge_e": 0.51, "back_bonds_an_atom": {"before": 3.0, "kept": 0.0, "broken": 3.0, "new": {"Si": 1.0}}}], "broken_back_bonds_in_the_cell": 18}, "levels_eV": {"about": "The edges are the highest filled and lowest empty levels on the mesh, from the vacuum over the top face. The whole slab's are often states of its untreated back, so the upper half's take only levels with a third or more of their weight above about the starting slab's middle, and can jump by 1 eV or more as a level crosses that share. They are a thin slab's, which may be surface states, and aren't the bulk's ionisation energy or electron affinity.", "edges": {"r²SCAN+rVV10": {"before": {"whole_slab": [-5.92, -4.73], "upper_half": [-5.92, -4.73]}, "after": {"whole_slab": [-6.08, -4.9], "upper_half": [-6.11, -4.9]}}, "HSE06": {"before": {"whole_slab": [-6.25, -4.63], "upper_half": [-6.25, -4.63]}, "after": {"whole_slab": [-6.41, -4.79], "upper_half": [-6.45, -4.79]}}}, "rise_of_the_vacuum_level_over_the_held_atoms'_potential": {"r²SCAN+rVV10": -0.07, "RPBE": -0.05, "rev-vdW-DF2": -0.06, "HSE06": -0.06}}, "other_structures": {"others_that_r²SCAN+rVV10_relaxed_to_within_0.01_to_0.2_eV_a_cell": 1, "some_with_other_sites_or_bonds (which needn't be the next lowest)": [{"r²SCAN+rVV10_energy_above_this_one_eV_a_cell": 0.02, "added_atoms": "8 Cl bonded to 1 Si. Broken bonds of the surface's own: 18. New ones: 14."}, {"r²SCAN+rVV10_energy_above_this_one_eV_a_cell": 0.85, "added_atoms": "8 Cl bonded to 1 Si. Broken bonds of the surface's own: 6. New ones: 2."}]}, "structure": {"about": "Relaxed in r²SCAN+rVV10, in Cartesian Å, and without its 45 deepest atoms.", "cell": [[11.531, 0.0, 0.0], [-5.766, 9.986, 0.0], [0.0, 0.0, 30.0]], "added": ["Cl 4.03 7.61 17.14", "Cl 9.25 3.70 15.75", "Cl 5.68 8.22 14.33", "Cl -3.84 9.38 11.54", "Cl -0.03 9.27 11.48", "Cl 3.96 9.34 11.48", "Cl 2.03 6.84 10.72", "Cl -1.94 6.77 10.72"], "others": ["Cl 2.78 4.07 15.93", "Cl 6.01 4.66 15.91", "Si 4.04 7.32 15.13", "Si 4.26 4.98 14.86", "Cl 2.37 8.17 14.34", "Cl -2.67 6.55 14.09", "Si -2.56 4.52 13.89", "Cl 0.12 2.09 13.59", "Cl 0.76 5.40 13.58", "Cl 4.15 1.83 13.51", "Cl 7.65 1.59 13.18", "Si 4.73 3.71 12.87", "Si -0.47 3.92 12.85", "Si 7.17 3.56 12.72", "Cl 5.85 6.61 11.00", "Si 3.91 3.81 10.60", "Si -0.06 3.82 10.52", "Si 7.66 3.76 10.42", "Si 1.94 4.96 9.87", "Si 5.77 4.96 9.72", "Si -1.95 4.96 9.71", "Si 1.93 0.31 9.70", "Si 5.76 0.25 9.67", "Si 9.63 0.28 9.65", "Si 3.86 1.67 9.58", "Si 0.00 1.68 9.54", "Si 7.69 1.61 9.51"]}, "beyond_DFT": {"method": "The RPA is exact exchange and the random-phase approximation's correlation on PBEsol's orbitals, in our DFT code, as single points without spin on the r²SCAN+rVV10 structures, and rSE adds renormalised single excitations. The slabs have one shifted k-point, or 2×2 where that needed a large correction, and 10 Å or more of vacuum, and the response a cutoff of 200 eV, with our DFT code's own corrections for the mesh and that cutoff. A 2×2 mesh moved three such energies by at most 2%, and six with large corrections by 1 to 22% (about 0.02 eV at most). 400 eV moved three on Si(100) by about 1%. These values haven't been checked against measurements.", "k_mesh": "1×1", "reaction": "1/2 Cl₂(g) → Cl(surface)", "mean_from_the_starting_surface_eV": {"RPA": -1.21, "RPA+rSE": -1.29}}, "run_times": ["r²SCAN+rVV10 relaxation of the starting surface in our DFT code, with other functionals' single points (72 atoms): 517 s on 16 vCPUs (AMD EPYC).", "r²SCAN+rVV10 relaxations of a gas in our DFT code, with other functionals' single points, 8 runs (1 to 5 atoms): 29 to 381 s each on 8 vCPUs (AMD EPYC).", "relaxations with the treatment undone, on the learned potential PET-MAD-S (1.6): 27 s on 16 vCPUs (AMD EPYC 9755).", "r²SCAN+rVV10 relaxations of the surfaces that products leave behind, in our DFT code, with other functionals' single points, 3 runs (70 to 76 atoms): 1,585 to 5,493 s each on 16 vCPUs (AMD EPYC 9755, Intel Xeon, Intel Xeon 6975P-C).", "HSE06 single points in our DFT code, from r²SCAN+rVV10's states, 2 runs (70 to 80 atoms): 55 to 111 s each on one H100.", "basin hopping on the learned potentials PET-MAD-XS and PET-MAD-S (1.6), 3 runs (80 atoms): 868 to 1,164 s each on 16 vCPUs (Intel Xeon).", "random changes to structures, with no calculation, 2 runs: 4 to 5 s each on 4 vCPUs (Intel Xeon).", "relaxations with a learned potential, and not DFT, 4 runs (80 atoms): 1 to 31 s each on one shared H100.", "r²SCAN+rVV10 relaxations of a coverage's candidates in our DFT code, with other functionals' single points, 3 runs (80 atoms): 809 to 2,051 s each on 16 vCPUs (AMD EPYC 9755, Intel Xeon).", "a look for atoms to remove, on the learned potential PET-MAD-S (1.6): 58 s on 16 vCPUs (AMD EPYC 9755).", "the RPA on PBEsol's orbitals, in our DFT code, 3 runs (2 to 80 atoms): 15 to 57 s each on one H100."]}